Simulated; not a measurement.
{"formula": "TaNbAl6", "space_group": "P4/mmm", "property": "electric field gradients and quadrupole couplings", "method": {"name": "r²SCAN", "program": "dft", "known_error": "In our tests on 74 crystals, 83 quadrupole couplings of various elements lay typically 10% from the measured ones, and within 25% four times in five, though small ones can be far off."}, "notes": ["The gradients are for atoms at rest. Vzz is the tensor's principal value of largest size. A coupling is the size of eQVzz/h, for the isotope's tabulated quadrupole moment Q (Stone, IAEA, INDC(NDS)-0833, 2021). A site's number counts its element's sites in the structure's order.", "Spin–orbit coupling is left out, which can move the gradients at and beside Ta. In our tests it moved some heavy elements' by next to nothing, and Bi's in Bi₂Se₃ by over half."], "caution": "Some of these results are doubtful; see the notes after them.", "values": {"sites": {"Ta": {"Vzz_1e21_V_per_m2": -23.0, "asymmetry": 0.0, "isotope": "181Ta", "quadrupole_coupling_size_MHz": 1760, "highest_NQR_line_MHz": 377}, "Nb": {"Vzz_1e21_V_per_m2": -8.76, "asymmetry": 0.0, "isotope": "93Nb", "quadrupole_coupling_size_MHz": 67.8, "highest_NQR_line_MHz": 11.3}, "Al1": {"Vzz_1e21_V_per_m2": 3.99, "asymmetry": 0.0, "Vzz_axis": "along c", "isotope": "27Al", "quadrupole_coupling_size_MHz": 14.1, "highest_NQR_line_MHz": 4.24}, "Al2": {"Vzz_1e21_V_per_m2": 4.18, "asymmetry": 0.0, "Vzz_axis": "along c", "isotope": "27Al", "quadrupole_coupling_size_MHz": 14.8, "highest_NQR_line_MHz": 4.44}, "Al3": {"Vzz_1e21_V_per_m2": -1.04, "asymmetry": 0.14, "Vzz_axis": "along c", "isotope": "27Al", "quadrupole_coupling_size_MHz": 3.68, "highest_NQR_line_MHz": 1.1}}}, "structure": {"cell": {"a": 3.835, "c": 8.542}, "sites": [["Ta", "1a", 0, 0, 0], ["Nb", "1d", 0.5, 0.5, 0.5], ["Al", "1b", 0, 0, 0.5], ["Al", "1c", 0.5, 0.5, 0], ["Al", "4i", 0, 0.5, 0.2491]], "relaxed_in": "r²SCAN", "starting_structure": "a calculated one from the Materials Project"}, "ground_state": {"method": "r²SCAN", "program": "dft", "energy_above_hull_meV_per_atom": 0, "magnetic_order": "none"}, "notes_on_the_results": {"notes": ["By Löwdin's projections, Al1's p orbital along the axis of Vzz holds 0.53 electrons, and the two across it 0.73 each on average; Al2's p orbital along the axis of Vzz holds 0.53 electrons, and the two across it 0.76 each on average; Al3's p orbital along the axis of Vzz holds 0.80 electrons, and the two across it 0.71 each on average. These counts move charge from anions to cations, so they compare only between sites with like neighbours, and to about 0.03 electron. In our tests such counts followed large changes of a gradient, but not always those of about 10%.", "At Ta and Nb, a coarser mesh of k-points may change the gradient by up to a quarter, or by 0.04 × 10²¹ V/m² where it is small."]}, "run_times": {"this_property": ["r²SCAN single point with electric field gradients (8 atoms, 3,150 k-points): 7 s on 16 vCPUs (AMD EPYC).", "r²SCAN single point with electric field gradients (8 atoms, 1,440 k-points): 12 s on 4 vCPUs (AMD EPYC).", "r²SCAN single point (8 atoms, 648 k-points): 8 s on 4 vCPUs (AMD EPYC).", "Together these used 3.2 vCPU-minutes."]}}